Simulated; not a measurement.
{"formula": "V2IrPt8", "space_group": "C2/m", "property": "orbital make-up of the electronic states", "method": {"name": "r²SCAN, with Löwdin's projections of the states", "program": "our DFT code", "known_error": "In our tests on 61 crystals, our DFT code and VASP agreed within 0.05 eV on a centre and 1 point on a share nine times in ten, but another choice of orbitals often changes a share by 10 to 60% of itself, and typically moves a centre by 0.1 eV, or by 0.3 for an early metal's d and 0.7 for a metal's p."}, "notes": ["Our DFT code projects the states on free atoms' orbitals, made orthogonal by Löwdin's method, and our own script averages over energy, so counts and shares are approximate.", "A shell's centre is the mean energy of the middle 80% of its filled states, over all its element's atoms, and its marks are the means around their 10% and 90% points. Its count includes its share of the bonds, so a formally empty shell has one too.", "Energies are from the Fermi level, and states are counted down to −12 eV, or −17 for V 3d. A shell may have gaps between its marks, so its centre is a mean and needn't be a level. Weight in a distant band can pull a mark far out, and the centre too.", "Densities of states are of both spins, and are converged to about 5%, except beside narrow peaks and in dips. Those at the Fermi level are averaged over about 0.1 eV, so beside a steep edge they take in its tail.", "The rest of the states lies in shells that aren't named, such as most elements' outer s, or in no orbital, as between the atoms. Most metals' empty p shells aren't projected on, so their neighbours' counts and shares take in part of that weight.", "These states are calculated without spin–orbit coupling, which would split Ir 5d and Pt 5d.", "The remaining notes are on the crystal's structure and ground state.", "r²SCAN can give a metal moments that are too large, or that the real one lacks, and can choose the wrong order."], "values": {"filled_shells": {"V 3d": {"electrons_per_atom": 3.8, "centre_eV": -2.4, "lower_mark_eV": -5.7, "upper_mark_eV": -0.3}, "Ir 5d": {"electrons_per_atom": 8.0, "centre_eV": -2.95, "lower_mark_eV": -6.2, "upper_mark_eV": -0.5}, "Pt 5d": {"electrons_per_atom": 8.9, "centre_eV": -3.84, "lower_mark_eV": -6.3, "upper_mark_eV": -1.1}}, "states_at_the_fermi_level_per_eV_per_atom": 0.93, "mean_states_per_eV_per_atom_in_ranges_from_the_fermi_level": {"−1.5 to 0 eV": 0.97, "−0.3 to 0 eV": 0.94, "0 to 0.3 eV": 0.82, "0 to 1.5 eV": 0.9}, "shares_at_the_fermi_level_percent": {"Pt 5d": 54, "V 3d": 25, "Ir 5d": 13, "the rest": 8}, "states_at_the_fermi_level_per_eV_per_atom_of_its_element": {"V 3d": 1.28, "Ir 5d": 1.32, "Pt 5d": 0.69}}, "structure": {"cell": {"a": 14.023, "b": 3.895, "c": 6.192, "beta": 105.76}, "sites": [["V", "4i", 0.2758, 0, 0.3556], ["Ir", "2a", 0, 0, 0], ["Pt", "4i", 0.0974, 0, 0.4533], ["Pt", "4i", 0.1814, 0, 0.9121], ["Pt", "4i", 0.3552, 0, 0.796], ["Pt", "4i", 0.452, 0, 0.2679]], "relaxed_in": "r²SCAN", "starting_structure": "a calculated one from the Alexandria database"}, "ground_state": {"method": "r²SCAN", "program": "our DFT code", "energy_above_hull_meV_per_atom": 85, "magnetic_order": "ferromagnetic"}, "notes_on_the_results": {"notes": ["Within 1.5 eV of the Fermi level the density of states, per eV and atom and averaged over about 0.1 eV, is highest (1.15) at +1.00 eV. Within 1.5 eV of the Fermi level it is lowest (0.66) at the upper end of that range."]}, "run_times": {"this_property": ["Our DFT code, r²SCAN single point with density of states (11 atoms, 600 k-points, 3,564-point k-mesh for the density of states, spin-polarised): 6.8 min on 16 vCPUs (Intel Xeon)."]}}